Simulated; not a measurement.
{"formula": "CuInTeS", "space_group": "Cc", "property": "dielectric response", "method": {"name": "r²SCAN perturbation theory for the field, and r²SCAN+rVV10 finite displacements for the vibrations, at 0 K", "program": "dft"}, "notes": ["In our tests on crystals that have gaps under 1.5 eV and no Pb or Bi, the electronic permittivity was up to 40% off.", "Our six compounds of Cu had electronic permittivities 15 to 38% too high.", "The indices and the reflectance, at normal incidence, hold well below the gap and above the vibrations, and the polarisability is by Clausius and Mossotti's relation. A single permittivity is a mean over directions, and the single index and the reflectance follow from the mean electronic permittivity. The principal indices are listed lowest first, and the birefringence is their spread.", "Tensors have x along a and y in the plane of a and b, and a Born tensor is that of the atom at its site's listed position, with a row for each direction of the field.", "The listed frequencies are harmonic, at Γ and transverse, with each degenerate set given once. Stability away from Γ wasn't calculated.", "The static permittivity is for a cell that keeps its shape, so it leaves out any part from a piezoelectric strain.", "The values leave out spin–orbit coupling.", "The remaining notes are on the crystal's structure and ground state.", "r²SCAN+rVV10 puts Cu's and Ag's filled d levels too high, so such a compound's gap is typically 0.6 to 1.1 eV too narrow, and can close."], "caution": "Some of these results are doubtful; see the notes after them.", "values": {"static_permittivity": 13.5, "electronic_permittivity": 10.5, "ionic_permittivity": 2.96, "refractive_index": 3.25, "principal_refractive_indices": [3.174, 3.252, 3.315], "birefringence": 0.141, "reflectance_below_the_gap": 0.28, "electronic_polarisability_Å3_per_formula_unit": 18.2, "static_permittivity_tensor": [[13.1, 0, 0.3], [0, 13.2, 0], [0.3, 0, 14.3]], "electronic_permittivity_tensor": [[10.5, 0, 0.5], [0, 10.6, 0], [0.5, 0, 10.6]], "born_charges_e": [{"site": "Cu", "mean": 0.87, "tensor": [[0.88, -0.15, -0.05], [0.2, 0.86, -0.04], [0.15, -0.15, 0.87]]}, {"site": "In", "mean": 2.91, "tensor": [[2.89, 0.25, 0.04], [-0.29, 2.88, -0.01], [-0.06, -0.02, 2.96]]}, {"site": "Te", "mean": -1.46, "tensor": [[-1.46, -0.2, 0.53], [-0.2, -1.5, 0.17], [0.46, 0.14, -1.42]]}, {"site": "S", "mean": -2.32, "tensor": [[-2.3, 0.13, -0.51], [0.35, -2.24, 0.78], [-0.55, 0.66, -2.41]]}], "infrared_active_frequencies_cm-1": [59, 60, 72, 72, 76, 84, 128, 131, 150, 152, 161, 162, 164, 170, 177, 264, 268, 279, 294, 295, 298], "permittivity_that_each_adds": [0.04, 0.0, 0.01, 0.0, 0.3, 0.02, 0.0, 0.01, 0.16, 0.24, 0.01, 0.24, 0.07, 0.35, 0.15, 0.29, 0.28, 0.21, 0.05, 0.41, 0.13], "other_optical_frequencies_cm-1": [], "highest_polar_longitudinal_frequency_cm-1": 316}, "structure": {"cell": {"a": 8.259, "b": 8.261, "c": 7.165, "beta": 125.06}, "sites": [["Cu", "4a", 0, 0.0969, 0], ["In", "4a", 0.0433, 0.3608, 0.5004], ["Te", "4a", 0.379, 0.1437, 0.2488], ["S", "4a", 0.4136, 0.3882, 0.7514]], "relaxed_in": "r²SCAN+rVV10", "starting_structure": "a calculated one from the Open Quantum Materials Database"}, "ground_state": {"method": "r²SCAN+rVV10", "program": "dft", "energy_above_hull_meV_per_atom": 23, "magnetic_order": "none"}, "notes_on_the_results": {"notes": ["The least direct gap is only 0.47 eV in r²SCAN, whose gaps are usually too narrow, so the electronic permittivity and the figures that follow from it may be too large. In our tests r²SCAN's ε∞ was 7% above measurement in GaAs, but 29% in Cu₂O, whose band edge has d states.", "Of the 2.96 that the ions add to the mean permittivity, 0.41 comes from the vibration at 295 cm⁻¹ (kinetic energy 85% S and 13% In), 0.35 from that at 170 cm⁻¹ (55% Te and 43% In) and 0.30 from that at 76 cm⁻¹ (58% Cu, 21% In and 15% S). The polar vibrations' mean frequency, weighted by what each adds and taken over inverse squares, is 157 cm⁻¹. That leaves out those under 76 cm⁻¹, which together add only 0.05.", "The lowest optical vibration's kinetic energy is 36% Te, 35% In and 26% Cu, and the highest one's 85% S and 11% In."], "on_the_method": {"known_error": "In our tests against measurements, in r²SCAN, electronic permittivities over 5, in transition metals' compounds, were typically 16% too high (12 crystals), and static ones under 20 in those compounds were 13% off (10, mostly measured at room temperature)."}}, "run_times": {"this_property": ["r²SCAN+rVV10 finite-difference Γ-point phonons with their ground state (8 atoms, 200 k-points): 2.7 min on 16 vCPUs (AMD EPYC).", "r²SCAN DFPT permittivity and Born charges with their ground state (8 atoms, 200 k-points, further k-points of its own for the field's response): 1.7 min on 16 vCPUs (AMD EPYC).", "Together these used 70 vCPU-minutes."]}}